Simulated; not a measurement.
{"formula": "Ba3Nb2O8", "space_group": "R-3m", "property": "thermal expansion", "method": {"name": "harmonic phonons by finite displacements in r²SCAN", "program": "Our DFT code for the forces and phonopy 4.13 for the interpolation, with our own scripts for the force constants and sums", "known_error": "In our tests of r²SCAN, 11 of 136 crystals with a measured structure had an imaginary mode, and in 7 crystals whose lowest mode was at 20i to 73i cm⁻¹, VASP's lay within 9 cm⁻¹ of it."}, "notes": ["The remaining notes are on the crystal's structure and ground state.", "In a wide-gap oxide of Ti, V, Nb, Ta, Mo or W, the gap in r²SCAN is typically 0 to 15% below the measured edge of absorption, by our tests."], "caution": "Some of these results are doubtful; see the notes after them.", "values": {"mean_linear_expansion_at_300_K_1e-6_per_K": null}, "structure": {"cell": {"a": 6.06, "c": 21.367}, "sites": [["Ba", "3a", 0, 0, 0], ["Ba", "6c", 0, 0, 0.1993], ["Nb", "6c", 0, 0, 0.4055], ["O", "6c", 0, 0, 0.3196], ["O", "18h", 0.1663, 0.8337, 0.5655]], "relaxed_in": "r²SCAN", "starting_structure": "a measured one from the Crystallography Open Database"}, "ground_state": {"method": "r²SCAN", "program": "our DFT code", "energy_above_hull_meV_per_atom": 24, "magnetic_order": "none"}, "notes_on_the_results": {"notes": ["No expansion was calculated, since the quasi-harmonic approximation needs every phonon to be real.", "There are imaginary modes at 4 of the 4 wavevectors that were calculated. The lowest calculated mode is 47i cm⁻¹ at Γ. It has 100% of its kinetic energy on O, and moves the atoms mostly perpendicular to c. O moves furthest. So the crystal would distort at 0 K, unless zero-point motion prevents it. Heat can make such a structure stable, which harmonic phonons can't show."]}, "run_times": {"this_property": ["Our DFT code, r²SCAN single point, 13 runs (13 atoms, 4×4×4 k-mesh): 9 to 22 s each on 4 vCPUs (AMD EPYC), summing to 4.2 min.", "Our DFT code, r²SCAN single point, 32 runs (26 atoms, 32 k-points): 7 to 14 s each on 16 vCPUs (AMD EPYC), summing to 5.8 min.", "Our DFT code, r²SCAN DFPT permittivity and Born charges with their ground state (13 atoms, 50 k-points, further k-points of its own for the field's response): 8 s on 16 vCPUs (AMD EPYC).", "phonopy, phonon spectrum and thermal properties from given force constants (13 atoms): 3 s on 4 vCPUs (AMD EPYC).", "phonopy, phonon density of states from given force constants (13 atoms): 2 s on 4 vCPUs (AMD EPYC).", "Together these used 1.9 vCPU-hours."]}}